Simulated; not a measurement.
{"formula": "MgHg3Se4", "space_group": "P-43m", "property": "surface energy and band edges", "of": {"face": "(1 0 0)", "termination": "half a plane of Hg, with 2 Se at 1.56 Å beneath it as cut"}, "method": {"name": "r²SCAN+rVV10 on a slab, with HSE06 for the band edges that are marked so", "program": "dft", "known_error": "In our tests on ten faces, ionisation energies were on average 0.4 eV off in HSE06 and 0.8 in r²SCAN, and up to 1.1 and 1.7 too low (MgO), and seven faces' affinities 0.3 and 0.4 eV off on average, and up to 0.9 and 1.2; the surface energy is untested."}, "notes": ["The cut leaves half of one plane on each side, and a face that ends in a whole plane can have very different values.", "The cut breaks 10.8 Hg–Se (2.66 Å) bonds per nm², for the two new faces together.", "The slab is bare and stoichiometric. A learned potential (PET-OMat) chose its cut and starting positions, from which r²SCAN+rVV10 relaxed it, with its middle held. A reconstruction may have been missed.", "The remaining notes are on the crystal's structure and ground state.", "The ground state's two gaps alone don't show whether spin–orbit coupling has inverted the bands."], "caution": "Some of these results are doubtful; see the notes after them.", "values": {"surface_energy_J_per_m2": 0.27, "ionisation_energy_eV": 5.64, "electron_affinity_eV": 5.36, "ionisation_energy_hse06_eV": 5.9, "electron_affinity_hse06_eV": 5.13, "gap_at_face_eV": 0.29, "tensile_surface_stress_averaged_over_directions_N_per_m": 0.2, "outer_atoms_move_out_from_slab_middle_A": {"Hg": -1.33}}, "structure": {"cell": {"a": 6.089}, "sites": [["Mg", "1a", 0, 0, 0], ["Hg", "3c", 0, 0.5, 0.5], ["Se", "4e", 0.2437, 0.2437, 0.2437]], "relaxed_in": "r²SCAN+rVV10", "starting_structure": "a calculated one, made by putting other elements into a structure from the Materials Project or the Crystallography Open Database and relaxing it with the learned potential PET-OMat", "slab": {"atoms": 32, "thickness_A": 24.4, "surface_cell": {"a": 6.09, "b": 6.09, "gamma": 90.0}}}, "ground_state": {"method": "r²SCAN+rVV10", "program": "dft", "energy_above_hull_meV_per_atom": 37, "magnetic_order": "none"}, "notes_on_the_results": {"notes": ["Relaxing moves Hg atoms by up to 1.3 Å, so the values are of a face that has rearranged, and may no longer end as it was cut.", "The values leave out spin–orbit coupling, which takes the crystal's gap from 0.29 to 0.19 eV, and can move both band edges. If it inverts the bands, the real face may have states that cross the gap.", "The remaining notes are on the crystal's structure and ground state.", "In r²SCAN+rVV10, a gap as narrow as this crystal's is often half the real one, or less."]}, "run_times": {"this_property": ["The learned potential PET-OMat, first guess at the structure, which DFT may not use (8 atoms): 10 s on 4 vCPUs (AMD EPYC).", "The learned potential PET-OMat, screening and relaxations of candidate slabs, 3 runs (at most 128 atoms): from 36 s (1 face) to 2.9 min (9 faces) on 16 vCPUs (AMD EPYC), summing to 5.3 min.", "r²SCAN+rVV10 relaxation in a fixed cell, 7 runs (cell with vacuum): from 26 s (24 atoms, 16 k-points, 7 steps) to 79 s (48 atoms, 8 k-points, 6 steps) on 16 vCPUs (AMD EPYC), summing to 5.4 min.", "r²SCAN+rVV10 single point, 10 runs (cell with vacuum): from 18 s (24 atoms, 25 k-points) to 88 s (48 atoms, 15 k-points) on 16 vCPUs (AMD EPYC), summing to 6.8 min.", "r²SCAN+rVV10 single point, 5 runs: from 13 s (8 atoms, 150 k-points) to 34 s (24 atoms, 6 k-points, cell with vacuum) on 4 vCPUs (AMD EPYC), summing to 1.8 min.", "r²SCAN+rVV10 single point with band energies, 3 runs (cell with vacuum): from 35 s (32 atoms, 25 k-points, bands at 11 k-points) to 2.6 min (48 atoms, 15 k-points, bands at 17 k-points) on 16 vCPUs (AMD EPYC), summing to 4.5 min.", "r²SCAN+rVV10 single point with band energies (8 atoms, 5×5×5 k-mesh, bands at 1 k-point): 8 s on 4 vCPUs (AMD EPYC).", "HSE06 single point with band energies, 2 runs (8 atoms, 5×5×5 k-mesh): 39 s (bands at 3 k-points) and 60 s (bands at 1 k-point) on 16 vCPUs (AMD EPYC).", "HSE06 single point, 3 runs (cell with vacuum): from 52 s (24 atoms, 9 k-points) to 2.7 min (32 atoms, 6 k-points) on 16 vCPUs (AMD EPYC), summing to 4.8 min.", "Together these used 7.8 vCPU-hours.", "These runs were for 4 cuts of its faces together."]}}